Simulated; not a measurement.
{"formula": "Y3Rh4As4", "space_group": "Immm", "property": "Bader charges", "method": {"name": "r²SCAN, with Bader's analysis of the density", "program": "our DFT code", "known_error": "In our tests on over 100 crystals, our DFT code's and VASP's mean charges of an element differed by 0.01 e in the median, and by about 0.3 e at most, in perchlorates, where our DFT code's match a calculation with all the electrons."}, "notes": ["Sites are numbered by element in the order of the structure's list, and are given only where an element's atoms differ by 0.05 e or more.", "A Bader charge is not an oxidation state: in a salt it's usually smaller, and in an alloy it also counts how the atoms share the space.", "Our own script averages the atoms' charges, and gives any maximum of the density on a bond between two like atoms of a non-metal or metalloid to those atoms.", "Electrons between the atoms, as in an electride, count as an atom's unless the density has a maximum there."], "values": {"mean_charges_e": {"Y": 1.72, "Rh": -0.52, "As": -0.77}, "charges_of_unlike_sites_e": {"As1": -1.14, "As2": -0.4}, "mean_basin_volumes_Å3": {"Y": 14.5, "Rh": 18.1, "As": 20.2}}, "structure": {"cell": {"a": 4.068, "b": 7.096, "c": 13.618}, "sites": [["Y", "2a", 0, 0, 0], ["Y", "4j", 0.5, 0, 0.3752], ["Rh", "8l", 0, 0.2972, 0.3219], ["As", "4h", 0, 0.2079, 0.5], ["As", "4i", 0, 0, 0.2175]], "relaxed_in": "r²SCAN", "starting_structure": "a calculated one from the Alexandria database"}, "ground_state": {"method": "r²SCAN", "program": "our DFT code", "energy_above_hull_meV_per_atom": 47, "magnetic_order": "none"}, "run_times": {"this_property": ["Our DFT code, r²SCAN single point with Bader charges (11 atoms, 480 k-points): 45 s on 4 vCPUs (AMD EPYC)."]}}